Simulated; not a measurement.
{"formula": "CoNi5Zn4", "space_group": "P4/mmm", "property": "plasma frequency and Fermi velocity", "method": {"name": "r²SCAN", "program": "The DFT code and BoltzTraP2 26.3.1", "known_error": "In our tests on 28 metals, its plasma frequencies missed the measured ones by 13% in the median and were mostly too high, most of all in the magnets Fe and FeSn, at 1.7 and 2.6 times the measured."}, "notes": ["BoltzTraP2 interpolated the bands from 198 irreducible k-points. The sums over the Fermi surface are at 300 K, without spin–orbit coupling. The plasma frequency is Drude's, unscreened. All electrons are taken to have one mean free path λ, which isn't calculated. Correlations that make electrons heavier are left out.", "These are the figures of the magnetic order that is given, and can change much with that order.", "The remaining notes are on the crystal's structure and ground state.", "r²SCAN puts the magnetic metals Cr, Fe and Co too low in energy beside many of their compounds, so one that has been made can seem unstable, most of all where that element is among its competing phases.", "r²SCAN can give a metal moments that are too large, or that the real one lacks, and can choose the wrong order."], "caution": "The crystal's structure or ground state is in some doubt; see the notes after the results.", "values": {"plasma_frequency_eV": 5.55, "rms_fermi_velocity_1e5_m_per_s": 5.71, "resistivity_times_mean_free_path_1e-16_ohm_m2": 10.7, "lowest_plasma_frequency_eV": 5.18, "highest_plasma_frequency_eV": 6.2, "resistivity_times_mean_free_path_along_best_axis_1e-16_ohm_m2": 10.6, "resistivity_times_mean_free_path_along_worst_axis_1e-16_ohm_m2": 11.0, "spin_polarisation_of_current_percent": 53}, "structure": {"cell": {"a": 2.618, "c": 16.633}, "sites": [["Co", "1a", 0, 0, 0], ["Ni", "1d", 0.5, 0.5, 0.5], ["Ni", "2h", 0.5, 0.5, 0.0958], ["Ni", "2h", 0.5, 0.5, 0.2995], ["Zn", "2g", 0, 0, 0.1991], ["Zn", "2g", 0, 0, 0.3998]], "relaxed_in": "r²SCAN", "starting_structure": "a calculated one from the Alexandria database"}, "ground_state": {"method": "r²SCAN", "program": "dft", "energy_above_hull_meV_per_atom": 28, "magnetic_order": "ferromagnetic", "kind_of_order_is_decided_in_this_method": false}, "notes_on_the_results": {"notes": ["The plasma frequency is 5.18 eV in the ab plane and 6.20 along c, with a root mean square of 5.55.", "The resistivity times λ is 10.6 × 10⁻¹⁶ Ω m² in the ab plane and 11.0 along c, with a harmonic mean of 10.7.", "The mean plasma frequency is 4.86 eV for the majority spin and 2.67 eV for the minority spin, which add in squares. In these sums the two spins have 0.16 and 0.25 states per eV and atom, with root-mean-square velocities of 7.98 and 3.53 × 10⁵ m/s. With one relaxation time, the current's spin polarisation is 53%, in favour of the majority spin.", "The remaining notes are on the crystal's structure and ground state.", "The magnetic order is undecided, since the lowest states are too close to rank with confidence."]}, "run_times": {"this_property": ["r²SCAN single point with band energies, 3 runs (10 atoms, 784 k-points, spin-polarised): from 19 s (bands at 84 k-points) to 32 s (bands at 320 k-points) on 16 vCPUs (AMD EPYC), summing to 74 s.", "BoltzTraP2, band interpolation and Boltzmann transport, 2 runs (10 atoms, 27 bands): 28 s (84 irreducible k-points) and 29 s (198 irreducible k-points) on 4 vCPUs (AMD EPYC).", "Together these used 24 vCPU-minutes."]}}